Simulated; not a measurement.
{"formula": "Ba2GdInTe5", "space_group": "Cmc2_1", "property": "relaxed structure and ground state", "method": {"name": "optB88-vdW", "program": "VASP 6.6.1", "in_general": "The crystal is relaxed with density functional theory in VASP, a plane-wave PAW code, using optB88-vdW, a nonlocal van der Waals functional, with spin. DFT starts from a learned potential's guess (PET-MAD or PET-OMat) where that lies near the starting structure, and from the starting structure too where the guess goes far. A few collinear magnetic orders are tried wherever a moment survives, and the relaxation keeps the starting symmetry unless such an order lowers it. All this is at 0 K, for perfectly ordered crystals, without zero-point energy, spin–orbit coupling or a Hubbard U. VASP gives the energies, forces and stresses, and our own optimiser moves the atoms and the cell, with the stress corrected for the finite cutoff.", "caveats": ["Spin–orbit coupling, which is left out, may narrow or close this gap. In our tests on 257 tellurides, pooled over methods from PBE and r²SCAN to hybrids and G₀W₀, it took 0.2 eV off the gap in the median, and up to 0.6."]}, "caution": "Some of these results are doubtful; see the notes after them.", "structure": {"cell": {"a": 4.584, "b": 20.329, "c": 14.207}, "sites": [["Ba", "4a", 0, 0.1191, 0], ["Ba", "4a", 0, 0.1304, 0.3659], ["Gd", "4a", 0, 0.2083, 0.6655], ["In", "4a", 0, 0.4451, 0.2475], ["Te", "4a", 0, 0.048, 0.6277], ["Te", "4a", 0, 0.2924, 0.0199], ["Te", "4a", 0, 0.3102, 0.3205], ["Te", "4a", 0, 0.3571, 0.6808], ["Te", "4a", 0, 0.495, 0.9224]], "relaxed_in": "optB88-vdW", "starting_structure": "a measured one from the Crystallography Open Database", "before_relaxation": {"space_group": "Cmc2_1", "cell": {"a": 4.501, "b": 20.064, "c": 14.078}, "sites": [["Ba", "4a", 0, 0.1191, 0], ["Ba", "4a", 0, 0.1308, 0.3674], ["Gd", "4a", 0, 0.2091, 0.6648], ["In", "4a", 0, 0.4442, 0.2483], ["Te", "4a", 0, 0.0499, 0.631], ["Te", "4a", 0, 0.292, 0.0218], ["Te", "4a", 0, 0.3097, 0.3166], ["Te", "4a", 0, 0.3562, 0.6818], ["Te", "4a", 0, 0.4959, 0.9207]]}}, "values": {"volume_Å3_per_atom": 36.78, "density_g_per_cm3": 5.94, "formation_energy_eV_per_atom": -1.386, "band_gap_eV": 0.59, "least_direct_gap_eV": 0.59, "magnetic_order": "antiferromagnetic", "net_spin_moment_μB_per_formula_unit": 0.0, "largest_atomic_spin_moment_μB": 6.9}, "measured": ["The calculation began from the structure of COD 4330903 (Yin et al., Inorganic Chemistry, 2012, doi:10.1021/ic301655e)."], "notes_on_the_results": {"notes": ["Relaxed Ba₂GdInTe₅: space group Cmc2_1, 18 atoms in the primitive cell, 36.78 Å³ per atom, 5.94 g/cm³", "Neighbours: Ba1 and Ba2 have 8 Te at 3.48 to 4.08 Å. Gd has 6 Te at 3.03 to 3.30 Å [GdTe₆ octahedron, angles 83 to 96°]. In has 4 Te (1 at 2.77, 2 at 2.86 and 1 at 2.93 Å) [InTe₄, with angles of 95, 105, 107 and 121°]. Te1 has 2 In at 2.86 Å (107° apart), 1 Gd at 3.30 Å and 2 Ba at 3.85 and 4.08 Å. Te2 has 2 Gd at 3.09 Å (96° apart) and 3 Ba at 3.54 Å. Te3 has 1 In at 2.93 Å, 2 Gd at 3.20 Å and 3 Ba (1 at 3.71 and 2 at 3.72 Å). Te4 has 1 Gd at 3.03 Å and 4 Ba (2 at 3.48 and 2 at 3.50 Å). Te5 has 1 In at 2.77 Å and 4 Ba (2 at 3.52 and 2 at 3.58 Å).", "Formation energy: −1.386 eV per atom, from bcc Ba (space group Im-3m), hcp Gd (space group P6_3/mmc, antiferromagnetic in optB88-vdW, unlike the real metal), tetragonal In (space group I4/mmm) and trigonal Te (space group P3_121).", "Magnetism: undecided, since the lowest states are too close to rank with confidence. One has a net moment of 7.0 μB per formula unit, and the results here are for another, which is antiferromagnetic, with no net moment. Spins are parallel out to 4.58 Å, and opposed in all of the Gd–Gd pairs at 7.65 Å and in none at 9.17 Å. The spins form alternating (001) layers, 7.1 Å apart. The moments within atomic spheres, whose radii are about 0.4 of each atom's shortest bond and so grow with it, are Gd ±6.90 μB.", "This is the lowest state found from seven collinear starts. On the structure relaxed from parallel spins, rougher runs with fewer k-points give the states these energies in meV per Gd, by the share of Gd–Gd pairs that are opposed: all at 4.59 Å, half at 7.65 Å and half at 10.43 Å, −2.9; none at 4.59 Å, half at 7.65 Å and all at 10.43 Å, −0.5; none at 4.59 Å, all at 7.65 Å and all at 10.43 Å, −0.4; this order (none at 4.59 Å, all at 7.65 Å and none at 10.43 Å), −0.3; parallel, 0. With each relaxed and with the full k-points, this state lies 0.3 meV per Gd below parallel spins. The order that is lowest in the list has no final run to set against this one, so the pattern of the opposed spins is in doubt. The gap depends on the order: in optB88-vdW and on the same k-points, the other state, with a net moment of 7.0 μB per formula unit, has a gap that is 0.06 eV narrower. The list leaves out further states, from −0.3 up.", "Band gap (optB88-vdW): 0.59 eV, direct, at Γ. Spin–orbit coupling, which is left out, may narrow or close this gap. In our tests on 257 tellurides, pooled over methods from PBE and r²SCAN to hybrids and G₀W₀, it took 0.2 eV off the gap in the median, and up to 0.6."], "on_the_method": {"caveats": ["The order that is lowest in the list has no final run to set against this one, so the pattern of the opposed spins is in doubt."]}}, "run_times": {"this_calculation": ["The learned potential PET-OMat, first guess at the structure, which DFT may not use (18 atoms): 18 s on 4 vCPUs (AMD EPYC).", "VASP, optB88-vdW single point, 11 runs (spin-polarised): from 3.3 min (18 atoms, 10 k-points, light settings) to 58 min (36 atoms, 12 k-points, light settings) on 32 vCPUs (AMD EPYC), summing to 4.1 h.", "The learned potential PET-OMat, finite-difference Hessian to precondition DFT's relaxation, 4 runs (18 atoms): 11 to 14 s each on 4 vCPUs (AMD EPYC), summing to 49 s.", "VASP, optB88-vdW relaxation, 4 runs (18 atoms, spin-polarised): from 14 min (20 k-points, 4 steps) to 67 min (40 k-points, 6 steps) on 32 vCPUs (AMD EPYC), summing to 2.8 h.", "VASP, optB88-vdW single point with band energies (18 atoms, 40 k-points, bands at 88 k-points, spin-polarised): 45 min on 32 vCPUs (AMD EPYC).", "Together these used 246 vCPU-hours."]}}